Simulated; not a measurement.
{"formula": "GeP2", "space_group": "Pbam", "property": "band gap under pressure", "method": {"name": "r²SCAN+rVV10, from cells of slightly less and more volume with the shape and atoms relaxed, at 0 K", "program": "dft", "known_error": "In our tests of r²SCAN on nine mostly stiff crystals without moments, the gap's dE/d ln V was on average 1.0 eV from the measured one and its dE/dP 7 meV per GPa, though a soft crystal's error per GPa can be many times that."}, "notes": ["Its molecules, chains or layers are only weakly bound to one another, so the modulus, and any slope per GPa, is rough.", "The remaining notes are on the crystal's structure and ground state.", "The gap in r²SCAN+rVV10 is typically 20 to 30% too narrow, by our tests."], "caution": "The crystal's structure or ground state is in some doubt; see the notes after the results.", "structure": {"cell": {"a": 10.056, "b": 14.477, "c": 3.504}, "sites": [["Ge", "4g", 0.0849, 0.1429, 0], ["Ge", "4h", 0.1978, 0.7686, 0.5], ["P", "4g", 0.1561, 0.2957, 0], ["P", "4g", 0.2242, 0.5486, 0], ["P", "4h", 0.0542, 0.8959, 0.5], ["P", "4h", 0.1123, 0.6121, 0.5]], "relaxed_in": "r²SCAN+rVV10", "starting_structure": "a guess, made by putting other elements into another crystal's structure, and relaxing or resizing it with learned potentials"}, "values": {"gap_slope_with_pressure_meV_per_GPa": -74.6, "gap_slope_with_log_volume_eV": 1.52, "least_direct_gap_slope_with_log_volume_eV": 1.55, "hydrostatic_bulk_modulus_GPa": 20.4}, "ground_state": {"method": "r²SCAN+rVV10", "program": "dft", "energy_above_hull_meV_per_atom": 3, "band_gap_eV": 1.19, "magnetic_order": "none"}, "notes_on_the_results": {"notes": ["With 2% less and more volume (steps of 0.02 in ln V), and the shape and atoms relaxed, the pressure changes by +0.45 and −0.37 GPa, which is a bulk modulus of 20.4 GPa. Each 1% of volume changes a by 0.54%, b by 0.43% and c by 0.03%.", "The r²SCAN+rVV10 gap changes by −31 meV when squeezed and by +30 meV when stretched, so dE/d ln V is 1.52 eV and dE/dP is −74.6 meV per GPa.", "The least direct gap changes by −32 meV when squeezed and by +29 meV when stretched, so its dE/d ln V is 1.55 eV and its dE/dP is −75.7 meV per GPa.", "The remaining notes are on the crystal's structure and ground state.", "Learned potentials relaxed some other structures of this formula and put them higher, and DFT didn't calculate them, so one may still be lower."]}, "run_times": {"this_property": ["r²SCAN+rVV10 relaxation in a fixed cell, 6 runs (24 atoms, 84 k-points): from 15 s (4 steps) to 40 s (7 steps) on 16 vCPUs (AMD EPYC), summing to 2.8 min.", "r²SCAN+rVV10 single point with band energies, 3 runs (24 atoms, 20 k-points): from 10 s (bands at 28 k-points) to 11 s (bands at 29 k-points) on 16 vCPUs (AMD EPYC), summing to 31 s.", "Together these used 53 vCPU-minutes."]}}